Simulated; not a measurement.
{"formula": "La5Ru2Au2", "space_group": "Cmce", "property": "Mössbauer parameters", "of": {"nucleus": "197Au"}, "method": {"name": "r²SCAN", "program": "dft", "known_error": "Those of linear gold(I) were 11 to 38% too small, and those of square-planar gold(III) up to 1.9 mm/s off, most of all where the measured one is near zero."}, "notes": ["Spin–orbit coupling is left out, which can move the gradients at and beside Au. In our tests it moved some heavy elements' by next to nothing, and Bi's in Bi₂Se₃ by over half.", "The line was fitted to shifts from −1.47 to +2.45 mm/s, so one outside that range may be further off."], "structure": {"cell": {"a": 15.43, "b": 7.943, "c": 7.866}, "sites": [["La", "4a", 0, 0, 0], ["La", "16g", 0.1251, 0.1727, 0.3304], ["Ru", "8f", 0, 0.1422, 0.6409], ["Au", "8d", 0.2111, 0, 0]], "relaxed_in": "r²SCAN", "starting_structure": "a calculated one from the Alexandria database"}, "values": {"sites": {"Au": {"isomer_shift_mm_per_s": null, "quadrupole_splitting_mm_per_s": 0.54, "Vzz_1e21_V_per_m2": 4.7, "asymmetry": 0.68, "Vzz_axis": "at 53° to its shortest bond (to La)"}}}, "ground_state": {"method": "r²SCAN", "program": "dft", "energy_above_hull_meV_per_atom": 30, "magnetic_order": "none"}, "notes_on_the_results": {"notes": ["The parameters are for atoms at rest. Velocities are for the γ ray of 77.3 keV. The splitting has the sign of eQVzz, for the ground level's tabulated quadrupole moment Q of +547 mb (Stone, IAEA, INDC(NDS)-0833, 2021).", "At Au the isomer shift comes out as +7.80 mm/s.", "By Löwdin's projections in the DFT code, Au's d orbitals hold 9.61 electrons, and dxy + dx²−y² − (dxz + dyz)/2 − dz² is 0.00, with z along the axis of Vzz. These counts move charge from anions to cations, so they compare only between sites with like neighbours, and to about 0.03 electron. A positive imbalance makes Vzz more positive, but uneven p orbitals, which aren't counted, often outweigh it.", "The isomer shift is against a source in Pt, from the density at the nucleus by a straight line that is fitted to the measured shifts of 12 sites. It misses those by nearly a fifth of their range, so the shift isn't given as a value."]}, "run_times": {"this_property": ["r²SCAN single point with electric field gradients (18 atoms, 448 k-points): 2.9 min on 4 vCPUs (Intel Xeon).", "r²SCAN single point with electric field gradients on a coarser k-mesh as a check (18 atoms, 200 k-points): 2.9 min on 4 vCPUs (Intel Xeon).", "r²SCAN single point (18 atoms, 200 k-points): 40 s on 16 vCPUs (Intel Xeon).", "Together these used 34 vCPU-minutes."]}}